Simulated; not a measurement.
{"subject": "A step of wet etching: the Si–N bond of SiH₃–NHSiH₃, attacked in water by HF, with 3 further water molecules", "context": "The cluster is a free molecule that stands for one site of hydrogen-rich nitride or polysilazane, with no lattice to hold it. The etchant is met in dilute HF. Clusters and etchants are crossed systematically, so this needn't be a workable etch, and one step's rate isn't a film's etch rate.", "cluster_smiles": "[SiH3][NH:2][SiH3:1]", "etchant_smiles": "[FH:3]", "numbered_atoms": "1 is the centre, 2 leaves it, and 3 or an atom like it attacks. Protons on N, O, S and halogens are free to move, so the names are of the starting forms.", "total_charge": 0, "method": {"search": "A learned potential (OrbMol-v2), with a correction for the solvent that we fitted to DFT, searched at random for the complexes, intermediates and saddles, with protons passing directly or by way of the other molecules. It kept only paths on which the named etchant breaks the named bond, though a water may bind the centre too, and which leave the cluster's other bonds whole. So an attack by another of the molecules, on another bond or on a capping group may be faster. Most of that search ran on a quicker network that we taught to copy the potential, which then refined the lowest. All structures are closed shells, so no path by way of radicals, or of the solid's own electrons and holes, was searched.", "structures_and_vibrations": "B3LYP-D4 in PySCF, in a C-PCM continuum of water with SMD's radii (but at least 2 Å for metals), then converged the lowest candidates, followed each saddle downhill to both its ends by relaxations in short steps, and gave the vibrations, by differences of its forces. Its basis is def2-SVP on H to F, and def2-TZVP on heavier atoms without the main groups' f functions, with diffuse functions on N, chalcogens and halogens. Every structure, vibration and energy here is from DFT or beyond. ", "energies": "Final energies are single points by PySCF, in the def2-TZVPD basis with density fitting, in SMD's continuum of water at 25 °C, with SMD18's radii for Br and I and at least 2 Å for each metal. Elements past Kr have def2's scalar-relativistic core potentials, and there is no other relativity, no spin–orbit coupling and no counterpoise correction. The second continuum is C-PCM, with 1.2 times the van der Waals radii (1.32 Å for H, and at least 2.4 Å for metals) and no surface tensions. The values in a vacuum are on the same structures. There most ions with two or more negative charges don't bind their last electrons, which only the basis holds in. CCSD(T) is a composite estimate of its basis limit in a vacuum, with ωB97M-V's solvation energy added: Hartree–Fock in quadruple zeta, MP2's correlation extrapolated from triple and quadruple zeta (both by PySCF), and Psi4's DLPNO-CCSD(T) less its local MP2 in triple zeta, with its normal cut-offs, but for a tight one on pairs and looser ones on triples. The bases are jun-cc-pV(n+d)Z for H, B to F and Al to Cl, cc-pwCVnZ for the d block, and aug-cc-pwCVnZ less its highest diffuse shell for the heavier p block, with core potentials from Cu on. The d block's outer cores and the heavier p block's d shells are correlated, and other cores are frozen. On 14 small reactions of ours, the local approximation was 0.014 eV (0.6% of their mean size) from canonical CCSD(T) on average, and at most 0.04 eV (3%), and bound every complex a little too weakly. ωB97M-V was repeated in def2-QZVPPD, as a check of the basis. Psi4 repeated ωB97M-V as a second code, with PCMSolver's IEF-PCM on the same spheres, in the median of five tilings. It began from PySCF's orbitals in a small basis, and took from PySCF SMD's surface tensions and any core potentials' integrals.", "charges_and_bond_orders": "Charges, Wiberg's bond orders (both in intrinsic atomic orbitals) and frontier levels are ωB97M-V's in SMD. Atoms are numbered by their lines in that point's own structure, and angles are in degrees.", "free_energies": "A free energy adds to each method's energy the zero-point and thermal terms of a rigid rotor and harmonic oscillator, with Grimme's free-rotor entropy for soft modes, at 1 mol/L. Each state is the lowest arrangement that was found for it, with no symmetry number or entropy of conformers, so values are for one bond. Changes of conformer and of hydrogen bonds, the moves of protons away from an intermediate's centre or within the reactants' and products' complexes, and a metal's uptake of water are all taken to be fast.", "barriers_and_rates": "The barrier is the largest rise in free energy along the path, from the separate reactants, their complex, or any intermediate that is reached before that rise's top. B3LYP-D4, with estimated thermal terms, judges which minima off the path are so reached. But where such a minimum seemed deep enough to raise the barrier, and its way in lay within about 30 kJ/mol of that top, ωB97M-V at 25 °C settles it for all methods. Every method's barrier is along the path that is lowest by ωB97M-V, which needn't be its own lowest. Rates are Eyring's, with no tunnelling or recrossing. The continuum is that of pure water at 25 °C at every temperature, which is a rough stand-in for a hot or concentrated bath, and its own entropy is counted in the energy. Bringing molecules together costs a gas's entropy here, so a barrier from the separate reactants probably grows too fast with temperature, by roughly 15 kJ/mol in 100 K, and these rates give no reliable activation energy."}, "known_errors": "These calculations missed their check against measurements, in every method. On 31 measured rates of molecules in water, ωB97M-V's barriers are 13 kJ/mol (17%) off on average, which is over a hundredfold in rate. It orders 49 of 53 clearly different pairs of molecules' rates rightly, but its differences are about as far off as the measured ones are large. Against 19 etch rates of Si, Ge and their compounds, each taken as one site's barrier, it's 27 kJ/mol (30%) off, and orders only 16 of 21 clear pairs rightly, so it doesn't predict selectivities. Its 22 activation energies are 30 kJ/mol (51%) too low on average. No molecule tested an oxidation, fluoride's attack on Si, or any bond of Si or Ge but Si–O, and nothing tested HfO₂, ZrO₂, a low-k film or any III–V compound but AlN. For Si–N bonds, ωB97M-V's barriers are 38 kJ/mol (40%) too low on average against six etch rates of silicon nitride, and they wrongly make it faster than silica in dilute HF. In our own tests, three new searches in place of the one, with an earlier and less thorough way of following them up, moved 102 barriers by 4 kJ/mol (6%) on average, 13 of them by over 10, and by at most 26. Converging and vibrating the structures again in a triple-zeta basis on every atom moved 21 smaller cases' barriers by 1.2 kJ/mol (1.4%) on average, and by at most 4. The forces leave out the grid's response. Adding it, on a finer grid, moved 34 structures' free energies by 0.3 kJ/mol on average (0.4% of a typical barrier), and by at most 3.", "separate_reactants": {"about": "The zero of every level is the cluster alone at 1 mol/L, and the etchant together with its waters at 1 mol/L, each in the continuum.", "cluster": {"centre": "Si3", "centre's_charge": 0.95, "centre's_neighbours": [{"atoms": "Si3–N2", "group": "NH(Si), which leaves", "length_ang": 1.728, "bond_order": 0.82, "charge": -1.19, "hydrogen_bonds_accepted": 0}, {"atoms": "Si3–H8", "group": "H", "length_ang": 1.487, "bond_order": 0.91, "charge": -0.18, "angle_from_the_leaving_atom": 112}, {"atoms": "Si3–H9", "group": "H", "length_ang": 1.482, "bond_order": 0.94, "charge": -0.16, "angle_from_the_leaving_atom": 108}, {"atoms": "Si3–H10", "group": "H", "length_ang": 1.488, "bond_order": 0.91, "charge": -0.18, "angle_from_the_leaving_atom": 112}], "highest_filled_eV": -9.619, "lowest_empty_eV": 1.093}, "etchant_with_its_waters": {"molecules": "HF + 3 H₂O", "highest_filled_eV": -11.694}}, "mechanism": "associative: the centre takes a new group, and the bond breaks afterwards", "lowest_path_found": [{"point": "the reactants' complex", "molecules": "Si₂H₇N + HF + 3 H₂O", "free_energy_at_25_C_kJ_per_mol": {"ωB97M-V": 31.2, "PBE0-D3(BJ)": 26.5, "r²SCAN-D4": 27.2, "LC-ωPBE-D3(BJ)": 29.7, "CCSD(T)": 32.8, "ωB97M-V in C-PCM": 33.8}, "energy_without_thermal_terms_by_ωB97M-V_kJ_per_mol": -17.2, "centre": "Si3", "centre's_charge": 0.93, "centre's_neighbours": [{"atoms": "Si3–N2", "group": "NH(Si), which leaves", "length_ang": 1.749, "bond_order": 0.79, "charge": -1.17, "hydrogen_bonds_accepted": 1}, {"atoms": "Si3–H12", "group": "H", "length_ang": 1.481, "bond_order": 0.94, "charge": -0.16, "angle_from_the_leaving_atom": 107}, {"atoms": "Si3–H13", "group": "H", "length_ang": 1.482, "bond_order": 0.94, "charge": -0.15, "angle_from_the_leaving_atom": 109}, {"atoms": "Si3–H14", "group": "H", "length_ang": 1.487, "bond_order": 0.91, "charge": -0.17, "angle_from_the_leaving_atom": 113}], "imaginary_modes_counted_as_real_per_cm": ["10i"]}, {"point": "saddle 1", "what": "Between the two ends of its descents, Si3–F4 forms.", "unstable_mode_per_cm": "95i", "that_mode_mostly_changes": ["Si3–F4"], "free_energy_at_25_C_kJ_per_mol": {"ωB97M-V": 58.2, "PBE0-D3(BJ)": 59.4, "r²SCAN-D4": 57.5, "LC-ωPBE-D3(BJ)": 56.6, "CCSD(T)": 64.0, "ωB97M-V in C-PCM": 65.6}, "energy_without_thermal_terms_by_ωB97M-V_kJ_per_mol": 3.2, "centre": "Si3", "centre's_charge": 0.93, "centre's_neighbours": [{"atoms": "Si3–N2", "group": "NH₂(Si), which leaves", "length_ang": 1.841, "bond_order": 0.64, "charge": -0.95, "hydrogen_bonds_accepted": 0}, {"atoms": "Si3–F4", "group": "F", "length_ang": 2.449, "bond_order": 0.11, "charge": -0.7, "hydrogen_bonds_accepted": 2, "angle_from_the_leaving_atom": 74}, {"atoms": "Si3–H12", "group": "H", "length_ang": 1.492, "bond_order": 0.89, "charge": -0.19, "angle_from_the_leaving_atom": 99}, {"atoms": "Si3–H13", "group": "H", "length_ang": 1.469, "bond_order": 0.95, "charge": -0.13, "angle_from_the_leaving_atom": 111}, {"atoms": "Si3–H14", "group": "H", "length_ang": 1.469, "bond_order": 0.95, "charge": -0.13, "angle_from_the_leaving_atom": 112}], "other_imaginary_modes_counted_as_real_per_cm": ["21i"]}, {"point": "intermediate 1", "what": "an adduct", "molecules": "Si₂H₈NF + 3 H₂O", "free_energy_at_25_C_kJ_per_mol": {"ωB97M-V": -18.3, "PBE0-D3(BJ)": -14.2, "r²SCAN-D4": -15.2, "LC-ωPBE-D3(BJ)": -16.6, "CCSD(T)": -15.5, "ωB97M-V in C-PCM": -18.2}, "energy_without_thermal_terms_by_ωB97M-V_kJ_per_mol": -73.8, "centre": "Si3", "centre's_charge": 1.0, "centre's_neighbours": [{"atoms": "Si3–N2", "group": "NH₂(Si), which leaves", "length_ang": 2.111, "bond_order": 0.38, "charge": -0.95, "hydrogen_bonds_accepted": 0}, {"atoms": "Si3–F4", "group": "F", "length_ang": 1.746, "bond_order": 0.44, "charge": -0.64, "hydrogen_bonds_accepted": 1, "angle_from_the_leaving_atom": 178}, {"atoms": "Si3–H12", "group": "H", "length_ang": 1.478, "bond_order": 0.91, "charge": -0.19, "angle_from_the_leaving_atom": 85}, {"atoms": "Si3–H13", "group": "H", "length_ang": 1.479, "bond_order": 0.91, "charge": -0.18, "angle_from_the_leaving_atom": 87}, {"atoms": "Si3–H14", "group": "H", "length_ang": 1.48, "bond_order": 0.9, "charge": -0.2, "angle_from_the_leaving_atom": 86}]}, {"point": "saddle 2", "what": "Between the two ends of its descents, Si3–N2 breaks.", "unstable_mode_per_cm": "132i", "that_mode_mostly_changes": ["N2–Si3"], "free_energy_at_25_C_kJ_per_mol": {"ωB97M-V": -4.9, "PBE0-D3(BJ)": 1.9, "r²SCAN-D4": -0.8, "LC-ωPBE-D3(BJ)": -0.2, "CCSD(T)": -3.2, "ωB97M-V in C-PCM": -3.9}, "energy_without_thermal_terms_by_ωB97M-V_kJ_per_mol": -51.0, "centre": "Si3", "centre's_charge": 1.07, "centre's_neighbours": [{"atoms": "Si3–N2", "group": "NH₂(Si), which leaves", "length_ang": 2.9, "bond_order": 0.09, "charge": -1.02, "hydrogen_bonds_accepted": 1}, {"atoms": "Si3–F4", "group": "F", "length_ang": 1.646, "bond_order": 0.58, "charge": -0.61, "hydrogen_bonds_accepted": 0, "angle_from_the_leaving_atom": 179}, {"atoms": "Si3–H12", "group": "H", "length_ang": 1.475, "bond_order": 0.92, "charge": -0.17, "angle_from_the_leaving_atom": 76}, {"atoms": "Si3–H13", "group": "H", "length_ang": 1.475, "bond_order": 0.92, "charge": -0.17, "angle_from_the_leaving_atom": 76}, {"atoms": "Si3–H14", "group": "H", "length_ang": 1.474, "bond_order": 0.92, "charge": -0.17, "angle_from_the_leaving_atom": 74}]}, {"point": "the products' complex", "molecules": "SiH₅OF + SiH₅N + 2 H₂O", "free_energy_at_25_C_kJ_per_mol": {"ωB97M-V": -15.8, "PBE0-D3(BJ)": -11.6, "r²SCAN-D4": -13.6, "LC-ωPBE-D3(BJ)": -13.4, "CCSD(T)": -11.2, "ωB97M-V in C-PCM": -14.8}, "energy_without_thermal_terms_by_ωB97M-V_kJ_per_mol": -69.8, "centre": "Si3", "centre's_charge": 1.07, "centre's_neighbours": [{"atoms": "Si3–N2", "group": "NH₂(Si), which leaves", "length_ang": 3.972, "bond_order": 0, "charge": -1.0, "hydrogen_bonds_accepted": 1}, {"atoms": "Si3–F4", "group": "F", "length_ang": 1.711, "bond_order": 0.48, "charge": -0.67, "hydrogen_bonds_accepted": 0}, {"atoms": "Si3–O6", "group": "OH₂", "length_ang": 2.068, "bond_order": 0.32, "charge": -0.74, "hydrogen_bonds_accepted": 0}, {"atoms": "Si3–H12", "group": "H", "length_ang": 1.479, "bond_order": 0.91, "charge": -0.2}, {"atoms": "Si3–H13", "group": "H", "length_ang": 1.479, "bond_order": 0.91, "charge": -0.2}, {"atoms": "Si3–H14", "group": "H", "length_ang": 1.481, "bond_order": 0.9, "charge": -0.21}]}], "barrier": {"at_25_C_kJ_per_mol": {"ωB97M-V": 58.2, "PBE0-D3(BJ)": 59.4, "r²SCAN-D4": 57.5, "LC-ωPBE-D3(BJ)": 56.6, "CCSD(T)": 64.0, "ωB97M-V in C-PCM": 65.6}, "range_over_the_methods_kJ_per_mol": 9.0, "that_range_as_percent_of_ωB97M-V's_barrier": 15, "by_ωB97M-V_it_runs": "from the separate reactants to saddle 1", "its_parts_by_ωB97M-V_kJ_per_mol": {"energy_in_a_vacuum": 37.1, "the_continuum": -33.8, "zero_point_energy": 10.2, "thermal_enthalpy": 1.3, "minus_T_times_entropy": 43.5}, "the_same_rise_by_the_structures'_B3LYP-D4_kJ_per_mol": 56.8, "the_same_rise_in_repeats_kJ_per_mol": {"ωB97M-V/def2-QZVPPD": 60.3, "ωB97M-V by Psi4": 58.2}}, "rates": [{"celsius": 25, "barrier_by_ωB97M-V_kJ_per_mol": 58.2, "log10_of_the_rate_per_second_with_1_mol_per_L_of_etchant": {"ωB97M-V": 2.6, "PBE0-D3(BJ)": 2.4, "r²SCAN-D4": 2.7, "LC-ωPBE-D3(BJ)": 2.9, "CCSD(T)": 1.6, "ωB97M-V in C-PCM": 1.3}, "log10_of_the_dilute_rate_constant_from_the_separate_reactants_by_ωB97M-V_L_per_mol_s": 2.6}, {"celsius": 80, "barrier_by_ωB97M-V_kJ_per_mol": 66.9, "log10_of_the_rate_per_second_with_1_mol_per_L_of_etchant": {"ωB97M-V": 3.0, "PBE0-D3(BJ)": 2.8, "r²SCAN-D4": 3.1, "LC-ωPBE-D3(BJ)": 3.2, "CCSD(T)": 2.1, "ωB97M-V in C-PCM": 1.9}}], "net_reaction": {"about": "That bond's reaction with the neutral reagent, between separate molecules in the continuum with no explicit water, each at 1 mol/L but for water, which is pure. Against eight measured equilibria, ωB97M-V's net reactions are 28 kJ/mol (109%) too favourable for the four in which HF replaces a borate's OH, and 6 (47%) off on average for the rest. Against the NBS tables (Wagman et al., J. Phys. Chem. Ref. Data 11, Suppl. 2, 1982), ωB97M-V in SMD hydrates a lone HF 14 kJ/mol (43%) too weakly, and a water 4 kJ/mol (16%) too strongly, which by itself makes the side with HF too high.", "smiles": "F + [SiH3]N[SiH3] >> F[SiH3] + N[SiH3]", "free_energy_at_25_C_kJ_per_mol": {"ωB97M-V": -62.2, "PBE0-D3(BJ)": -56.7, "r²SCAN-D4": -65.0, "LC-ωPBE-D3(BJ)": -57.3, "CCSD(T)": -60.4, "ωB97M-V in C-PCM": -63.7}, "energy_without_thermal_terms_by_ωB97M-V_kJ_per_mol": -60.4}, "other_saddles_or_held_points": {"about": "These are the structures' own B3LYP-D4 energies, with no thermal terms, above the reactants' complex. None is on the paths above.", "list": [{"between": ["the products' complex", "an adduct"], "is_a_saddle": true, "energy_kJ_per_mol": 10.7, "changing_bonds_ang": ["N–Si 2.05", "Si–O 2.91"]}, {"between": ["an adduct", "an adduct"], "is_a_saddle": true, "energy_kJ_per_mol": 28.0, "changing_bonds_ang": ["Si–F 2.27"]}, {"between": ["the reactants' complex", "an adduct"], "is_a_saddle": true, "energy_kJ_per_mol": 31.2, "changing_bonds_ang": ["Si–F 2.02", "F–H 1.47", "O–H 1.16", "O–H 1.26", "O–H 1.02"]}, {"between": ["intermediate 1", "an adduct"], "is_a_saddle": true, "energy_kJ_per_mol": 32.8, "changing_bonds_ang": ["Si–F 2.31", "Si–O 3.01"]}, {"between": ["the reactants' complex", "an adduct"], "is_a_saddle": true, "energy_kJ_per_mol": 33.5, "changing_bonds_ang": ["N–H 1.32", "Si–O 2.54", "F–H 1.28", "O–H 1.20", "O–H 1.10"]}, {"between": ["intermediate 1", "an adduct"], "is_a_saddle": true, "energy_kJ_per_mol": 33.6, "changing_bonds_ang": ["N–H 1.67", "O–H 1.03", "O–H 1.18", "O–H 1.24"]}]}, "starts_in_the_search": 9719, "series": ["Si–NHSiH₃, with NH₂ or H on the centre, in which what changes is the number of H groups on the centre", "SiH₃–NHSiH₃ with each etchant"], "structures_ang": {"the separate cluster": ["Si 0.939 0.065 -1.258", "N -0.004 0.612 0.083", "Si -0.938 -0.284 1.228", "H 2.367 0.458 -1.127", "H 0.448 0.623 -2.547", "H 0.842 -1.413 -1.302", "H -0.006 1.626 0.224", "H -2.368 0.123 1.211", "H -0.835 -1.718 0.870", "H -0.444 -0.092 2.618"], "the reactants' complex": ["Si 2.370 -0.745 -1.501", "N 0.654 -1.078 -1.488", "Si -0.161 -2.120 -0.344", "F 0.909 2.263 0.994", "O -0.891 1.176 2.809", "O -2.632 0.946 0.685", "O -0.463 1.510 -0.826", "H 3.161 -1.821 -2.155", "H 2.798 -0.622 -0.088", "H 2.613 0.524 -2.227", "H 0.248 -1.128 -2.429", "H 0.322 -1.757 1.008", "H -1.621 -1.893 -0.453", "H 0.112 -3.563 -0.577", "H -1.150 1.817 3.489", "H 0.340 1.947 0.184", "H -0.181 1.620 2.299", "H -2.106 0.976 1.522", "H -2.895 0.019 0.583", "H -1.325 1.297 -0.374", "H -0.102 0.633 -1.111"], "saddle 1": ["Si -0.599 2.105 2.057", "N -0.134 0.828 0.848", "Si -0.900 0.892 -0.824", "F -0.599 -1.479 -0.289", "O 1.930 -1.924 -0.541", "O 2.583 0.534 0.409", "O -2.167 -2.824 -1.866", "H 0.073 3.343 1.620", "H -0.123 1.638 3.372", "H -2.070 2.219 1.999", "H 0.922 0.821 0.716", "H -1.002 2.372 -0.988", "H -2.277 0.381 -0.787", "H 0.011 0.414 -1.873", "H 2.114 -2.069 -1.481", "H -0.333 -0.129 1.186", "H 0.937 -1.795 -0.483", "H 2.466 -0.364 -0.001", "H 2.918 1.100 -0.303", "H -1.564 -2.331 -1.244", "H -2.187 -3.730 -1.527"], "intermediate 1": ["Si 0.444 -1.453 -2.642", "N -0.547 -0.276 -1.748", "Si 0.498 1.220 -0.688", "F 1.335 2.441 0.237", "O -0.319 -0.596 2.747", "O -1.870 -1.398 0.603", "O 0.785 1.942 2.884", "H 1.108 -2.306 -1.634", "H -0.401 -2.275 -3.539", "H 1.441 -0.698 -3.433", "H -1.223 0.200 -2.357", "H -0.819 1.559 -0.109", "H 0.886 1.786 -1.999", "H 1.305 0.113 -0.126", "H 0.447 -1.185 2.834", "H 1.014 2.240 1.979", "H 0.147 2.596 3.209", "H -1.304 -1.112 1.360", "H -1.884 -2.365 0.654", "H 0.062 0.316 2.775", "H -1.105 -0.748 -1.009"], "saddle 2": ["Si -0.248 -2.028 -1.034", "N -0.566 -0.653 -0.042", "Si -2.350 0.925 -1.697", "F -3.345 1.853 -2.624", "O 1.352 -1.153 2.272", "O 2.545 1.320 2.076", "O 1.171 1.785 -0.277", "H -1.403 -2.373 -1.904", "H 0.916 -1.678 -1.881", "H 0.070 -3.238 -0.231", "H -1.288 -0.626 0.675", "H -1.238 0.564 -2.596", "H -3.179 -0.223 -1.289", "H -1.959 1.806 -0.581", "H 3.497 1.194 1.946", "H 0.681 -1.061 1.563", "H 0.625 2.575 -0.152", "H 0.838 -1.304 3.081", "H 2.181 0.413 2.222", "H 1.695 1.703 0.556", "H 0.007 0.198 -0.080"], "the products' complex": ["Si 1.219 -1.938 -1.176", "N 1.716 -1.623 0.471", "Si 0.580 2.150 0.964", "F 1.035 3.734 0.503", "O -1.946 0.267 -1.924", "O 0.045 0.254 1.594", "O -2.405 -0.416 0.700", "H 1.268 -0.653 -1.909", "H -0.168 -2.456 -1.130", "H 2.071 -2.927 -1.889", "H 1.678 -2.430 1.099", "H -0.579 2.564 1.784", "H 1.867 1.812 1.610", "H 0.333 1.664 -0.413", "H 0.647 -0.456 1.208", "H -2.582 0.891 -2.306", "H -3.104 0.149 1.063", "H -1.111 0.763 -1.886", "H -0.879 0.002 1.315", "H -2.327 -0.153 -0.251", "H 2.642 -1.198 0.573"]}, "run_times": ["search by a learned potential (OrbMol-v2) plus a model of solvation, 2 runs (11 to 21 atoms): 238 to 1,119 s each on 16 vCPUs (AMD EPYC).", "convergence of saddles, with the descents to their ends, by B3LYP-D4 in C-PCM water, in PySCF, 8 runs (21 atoms): 235 to 524 s each on 8 vCPUs (AMD EPYC).", "relaxation of the lowest candidates by B3LYP-D4 in C-PCM water, in PySCF, 3 runs (21 atoms): 245 to 290 s each on 8 vCPUs (AMD EPYC, Intel Xeon).", "vibrations by B3LYP-D4 in C-PCM water, in PySCF, 5 runs (21 atoms): 253 to 301 s each on 16 vCPUs (AMD EPYC).", "search by a learned potential (OrbMol-v2) plus a model of solvation, 4 runs (2 to 10 atoms): 11 to 133 s each on 4 vCPUs (AMD EPYC).", "relaxation of the lowest candidates by B3LYP-D4 in C-PCM water, in PySCF, 5 runs (2 to 11 atoms): 12 to 117 s each on 4 vCPUs (AMD EPYC).", "vibrations by B3LYP-D4 in C-PCM water, in PySCF, 5 runs (2 to 11 atoms): 7 to 113 s each on 4 vCPUs (AMD EPYC).", "def2-TZVPD single points in PySCF, in four functionals in SMD water, and in ωB97M-V also in C-PCM and a vacuum, 10 runs (2 to 21 atoms): 11 to 362 s each on 4 vCPUs (AMD EPYC, Intel Xeon).", "ωB97M-V/def2-QZVPPD single point in SMD water, in PySCF, 5 runs (21 atoms): 161 to 198 s each on 8 vCPUs (AMD EPYC).", "ωB97M-V/def2-QZVPPD single point in SMD water, in PySCF, 2 runs (10 to 11 atoms): 32 to 45 s each on 4 vCPUs (AMD EPYC, Intel Xeon)."]}